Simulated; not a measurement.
{"formula": "ScAuAl4Ge2", "space_group": "R-3m", "property": "surface energy and work function", "of": {"face": "(1 0 -1 1)", "terminations": ["Sc, with Al at 0.70 Å beneath it as cut", "Al, with Ge at 0.31 Å beneath it as cut"]}, "method": {"name": "r²SCAN on a slab", "program": "dft", "known_error": "In our r²SCAN tests, work functions were 0.2 eV too low on average and up to 0.7 (37 faces of 16 crystals), and five elements' mean surface energies within 21% of measurement; compounds' are untested."}, "notes": ["The surface stress is rough: in our test on one face of a metal, it went from 0.8 to 1.9 N/m with the mesh and the thickness.", "The slab's two sides differ, so its energy and stress are their means, and any pair of numbers is in the order of the terminations.", "The slab is bare and stoichiometric. A learned potential (PET-OMat) chose its cut and starting positions, from which r²SCAN relaxed it, with its middle held. A reconstruction may have been missed, and no other thickness was tried.", "The values leave out spin–orbit coupling."], "values": {"mean_surface_energy_J_per_m2": 1.13, "work_function_eV": [3.48, 4.64], "mean_tensile_surface_stress_averaged_over_directions_N_per_m": 0.9, "outer_atoms_move_out_from_slab_middle_A": [{"Sc": -0.45}, {"Al": -0.18}]}, "structure": {"cell": {"a": 4.171, "c": 30.032}, "sites": [["Sc", "3a", 0, 0, 0], ["Au", "3b", 0, 0, 0.5], ["Al", "6c", 0, 0, 0.194], ["Al", "6c", 0, 0, 0.4141], ["Ge", "6c", 0, 0, 0.2815]], "relaxed_in": "r²SCAN", "starting_structure": "a guess, made by putting other elements into another crystal's structure, and relaxing or resizing it with learned potentials", "slab": {"atoms": 24, "thickness_A": 10.8, "surface_cell": {"a": 4.17, "b": 10.3, "gamma": 101.7}}}, "ground_state": {"method": "r²SCAN", "program": "dft", "energy_above_hull_meV_per_atom": 0, "magnetic_order": "none"}, "notes_on_the_results": {"notes": ["The cut breaks 7.1 Sc–Al (3.42 Å), 7.1 Sc–Ge (2.87 Å), 4.8 Al–Al (2.92 Å), 4.8 Al–Ge (2.56 Å) and 4.8 Au–Al (2.54 Å) bonds per nm², besides 4.8 Al–Al (2.98 Å) contacts, for the two new faces together.", "Another cut of this face gives 1.13 J/m²."]}, "run_times": {"this_property": ["The learned potential PET-OMat, first guess at the structure, which DFT may not use (8 atoms): 9 s on 4 vCPUs (Intel Xeon).", "The learned potential PET-OMat, screening and relaxations of candidate slabs, 3 runs (at most 112 atoms): from 30 s (1 face) to 4.8 min (13 faces) on 16 vCPUs, summing to 6.2 min.", "r²SCAN relaxation in a fixed cell, 5 runs (cell with vacuum): from 19 s (16 atoms, 81 k-points, 5 steps) to 2.1 min (24 atoms, 36 k-points, 7 steps) on 16 vCPUs, summing to 4.5 min.", "r²SCAN single point, 8 runs: from 11 s (16 atoms, 169 k-points, cell with vacuum) to 1.8 min (48 atoms, 42 k-points, cell with vacuum) on 16 vCPUs, summing to 6.2 min.", "r²SCAN single point, 2 runs (8 atoms): 56 s (1,183 k-points) and 75 s (1,300 k-points) on 4 vCPUs (Intel Xeon).", "Together these used 4.6 vCPU-hours.", "These runs were for 5 cuts of its faces together."]}}